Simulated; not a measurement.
{"formula": "Cu6Sn5", "space_group": "C2/c", "property": "relaxed structure and ground state", "method": {"name": "LDA", "program": "dft", "in_general": "The crystal is relaxed with density functional theory in a plane-wave PAW code, using LDA, the local density approximation, with spin. DFT starts from a learned potential's guess (PET-MAD or PET-OMat) where that lies near the starting structure, and from the starting structure too where the guess goes far. A few collinear magnetic orders are tried wherever a moment survives, and the relaxation keeps the starting symmetry unless such an order lowers it. All this is at 0 K, for perfectly ordered crystals, without zero-point energy, spin–orbit coupling, a Hubbard U or long-range dispersion forces.", "caveats": ["Its PAW files were made for PBE, and in tests two programs' LDA formation energies typically differed by 0.01 eV per atom, and by 0.02 in oxides."]}, "structure": {"cell": {"a": 10.795, "b": 7.157, "c": 9.673, "beta": 98.61}, "sites": [["Cu", "4a", 0, 0, 0], ["Cu", "4e", 0, 0.1607, 0.25], ["Cu", "8f", 0.1015, 0.4732, 0.2036], ["Cu", "8f", 0.1935, 0.0045, 0.8907], ["Sn", "4e", 0, 0.7999, 0.25], ["Sn", "8f", 0.1079, 0.3373, 0.4711], ["Sn", "8f", 0.2134, 0.1549, 0.1427]], "relaxed_in": "LDA", "starting_structure": "a measured one from the Crystallography Open Database", "before_relaxation": {"space_group": "C2/c", "cell": {"a": 11.036, "b": 7.288, "c": 9.841, "beta": 98.81}, "sites": [["Cu", "4a", 0, 0, 0], ["Cu", "4e", 0, 0.1667, 0.25], ["Cu", "8f", 0.1, 0.4862, 0.2], ["Cu", "8f", 0.1959, 0.0069, 0.8917], ["Sn", "4e", 0, 0.8057, 0.25], ["Sn", "8f", 0.1083, 0.3472, 0.4666], ["Sn", "8f", 0.2116, 0.1667, 0.1442]]}}, "values": {"volume_Å3_per_atom": 16.79, "density_g_per_cm3": 8.76, "formation_energy_eV_per_atom": -0.04, "band_gap_eV": 0.0, "magnetic_order": "none"}, "measured": ["Measured at an unlisted temperature: a = 11.036 Å, b = 7.288 Å, c = 9.841 Å and β = 98.81° (Larsson et al., Acta Crystallographica B, 1994; COD 2101211). The relaxed volume is 5.5% smaller. In the measured cell, the relaxed fractional coordinates put every atom within 0.11 Å of its measured place."], "notes_on_the_results": {"notes": ["Relaxed Cu₆Sn₅: space group C2/c, 22 atoms in the primitive cell, 16.79 Å³ per atom, 8.76 g/cm³", "Neighbours: Cu1 has 4 Cu (2 at 2.48 and 2 at 2.68 Å) and 6 Sn (2 at 2.71, 2 at 2.74 and 2 at 2.81 Å). Cu2 has 6 Cu (2 at 2.56, 2 at 2.60 and 2 at 2.68 Å) and 5 Sn (1 at 2.58, 2 at 2.60 and 2 at 2.66 Å). Cu3 and Cu4 have 3 Cu at 2.48 to 2.60 Å and 6 Sn at 2.64 to 2.79 Å. Sn1 has 7 Cu at 2.58 to 2.81 Å and 4 Sn (2 at 3.25 and 2 at 3.28 Å). Sn2 and Sn3 have 7 Cu at 2.60 to 2.79 Å and 3 Sn at 3.25 to 3.28 Å.", "Formation energy: −0.040 eV per atom, from fcc Cu (space group Fm-3m) and white Sn (space group I4_1/amd; LDA puts this form 18 meV per atom lower than grey Sn).", "Magnetism: no moments. No lower state came from starting with parallel spins.", "Band gap (LDA): none, so it is a metal. The density of states at the Fermi level, averaged over about 0.1 eV, is 0.32 per eV per atom."]}, "run_times": {"this_calculation": ["The learned potential PET-MAD, first guess at the structure, which DFT may not use (22 atoms): 21 s on 4 vCPUs (Intel Xeon).", "LDA single point, 2 runs (22 atoms): 54 s (30 k-points, spin-polarised) and 60 s (96 k-points, light settings) on 4 vCPUs (Intel Xeon).", "LDA single point, 3 runs (22 atoms): from 11 s (96 k-points, spin-polarised, light settings) to 22 s (256 k-points) on 16 vCPUs, summing to 45 s.", "LDA relaxation, 2 runs (22 atoms, 4 steps): 16 s (108 k-points) and 26 s (256 k-points) on 16 vCPUs (AMD EPYC).", "LDA single point with band energies (22 atoms, 128 k-points, bands at 182 k-points): 36 s on 16 vCPUs (Intel Xeon).", "Together these used 42 vCPU-minutes."]}}